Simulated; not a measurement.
{"material": "amorphous SiO₂/largely crystalline HfO₂ with an oxide layer of 50% Pm and 50% Sm, at 10.9×10¹⁴ cations/cm²", "family": "thinner and thicker dipole layers between amorphous silica and largely crystalline hafnia", "design": {"dopant": "Pm", "codopant": "Sm", "share": 50, "cations": 12}, "added_cations_1e14_per_cm2": {"Pm": 5.44, "Sm": 5.44}, "method": "Learned potentials made this structure. NEP89 quenched the two films, and PET-MAD relaxed them, and then, with every mass set to 25 u, melted the middle of the stack at 5000 K, held it at 3200 K for 4.5 ps, cooled it to 1400 K in 9 ps and then to 100 K, and relaxed it. r²SCAN in our DFT code at 500 eV (PAW, Γ point, dipole correction) then relaxed it for up to 12 steps, towards 0.12 eV/Å. Atoms tagged 0 stayed where the potentials put them, and those tagged 2 moved as one body. The undoped stacks' and crystalline oxides' values were calculated beforehand in our DFT code, with the same PAW files. A threshold shift is the vacuum step of a blank, which is the same stack with a layer of HfO₂, less this stack's. The learned potential is poor for open 4f shells, so it melted La in place of Pm, and only the DFT relaxation tells the two apart. There Pm is trivalent, with its 4f electrons held in the core, so their levels are left out of the gap. The learned potential is poor for open 4f shells, so it melted Y in place of Sm, and only the DFT relaxation tells the two apart. There Sm is trivalent, with its 4f electrons held in the core, so their levels are left out of the gap. The blank's layer has as many cations as this one. What HSE06 adds to the blank is taken from a blank with eight. No cell was tested for whether bonds still join the silica to the hafnia.", "check_against_measurements": "At this dose the method failed its check. With La, Al and Y, mean shifts from the blank were 0.37 V off, where predicting no shift gives 0.29, though the three came out in the measured order. From the stack with no layer, which wasn't the check's zero, they were 0.20 V off. The measured values were interpolated or scaled from other doses, and the other elements and quantities are unchecked at this one. No measured shift was compared for Pm. No measured shift was compared for Sm.", "limits": "There is no silicon channel, gate metal or fixed charge, and the layer was put at the interface by hand. The potentials have no explicit long-range electrostatics. PET-MAD's energies favour large dipoles more than r²SCAN's do, so it probably exaggerates differences between layers. The slab's free faces can set its gap. The melt's height is fixed by an assumed volume for each oxide, which the added thickness mostly repeats.", "note": "This is one small glass. Its step scatters from glass to glass by 0.6 to 1.2 V, depending on the layer, so only the mean of many is a prediction. A state's shares are as our DFT code divides it among the atoms, and another division would give other shares.", "caution": "Some of these results are doubtful; see the notes after them.", "zero_of_the_shifts": "The blank only adds HfO₂ to HfO₂, which should shift nothing, yet its vacuum step lies 0.41 ± 0.05 V from that of the stack with no layer, for an unknown cause. So the zero of these shifts is unsure by about that much, and those from the blank were mostly more negative than the measured ones.", "threshold_shift_of_all_cells_V": {"mean": -0.766, "standard_error": 0.071, "cells": 128, "mean_from_the_stack_with_no_layer": -0.356}, "r2SCAN": {"vacuum_step_hafnia_less_silica_eV": -1.768, "slab_gap_eV": 3.502, "highest_filled_state_shares": {"Si": 0.0, "O": 0.93, "Hf": 0.0, "Pm": 0.01, "Sm": 0.06}, "lowest_empty_state_shares": {"Si": 0.0, "O": 0.4, "Hf": 0.6, "Pm": 0.0, "Sm": 0.0}, "threshold_shift_V": -0.145, "largest_force_left_eV_per_angstrom": 0.091, "dopants": {"Pm": {"effective_coordination_number": 4.83, "oxygen_bond_angstrom": 2.325, "share_of_its_oxygens_on_Si": 0.29, "share_of_its_oxygens_on_Hf": 0.54}, "Sm": {"effective_coordination_number": 5.1, "oxygen_bond_angstrom": 2.298, "share_of_its_oxygens_on_Si": 0.6, "share_of_its_oxygens_on_Hf": 0.24}}, "Si_O_Si_bridges": 41, "oxygens_on_one_Si": 14, "O_O_bonds": 0}, "structure_from_the_learned_potentials": {"cell_angstrom": [10.5, 10.5, 31.0], "elements": "Si O Si O O O O O O Si O O O O Si Si O Si O Si O O O O Si O Si Si O O Si O O Si Si Si O O O Si O Si O O O Si Si Si Si O O O O O O O O O O O Si Si O O Si O O Si O O O O O O O Hf Hf O O Hf O O O Hf O O Hf O Hf O O Hf O Hf O O Hf Hf O O Hf O O Hf O O O O Hf Hf Hf O O O O O Hf O Hf O O O O O O O O Hf Hf O O O Hf Hf Hf O O O O O O Hf Hf O O Pm O Sm Pm O O O Sm Sm Sm O Sm O O O Pm O Pm Pm O O O Sm O Pm O O O O", "tags": "000101000011010100011110011110011111011001010010000110010001110111100011112121111121212121212111112212112121222211122122222112111221221212221222111111111111111111111111111111", "positions_angstrom": [[9.522, 5.212, 6.57], [1.116, 10.161, 7.78], [8.882, 2.516, 6.563], [0.102, 6.449, 10.174], [2.77, 6.05, 5.737], [8.767, 1.219, 10.492], [8.828, 3.955, 5.786], [6.67, 3.954, 9.136], [2.35, 8.626, 5.855], [1.227, 9.735, 6.191], [5.344, 5.16, 18.066], [6.55, 7.084, 12.737], [7.623, 1.512, 6.296], [4.3, 8.227, 10.278], [9.323, 7.994, 6.51], [3.435, 4.487, 9.288], [2.025, 3.406, 5.475], [4.542, 7.228, 9.02], [2.175, 1.933, 7.526], [3.144, 0.444, 11.266], [4.677, 0.035, 11.593], [0.568, 1.728, 9.558], [2.65, 1.572, 12.292], [5.944, 7.46, 8.202], [6.15, 8.318, 6.822], [3.822, 7.931, 12.972], [8.067, 6.958, 12.165], [9.592, 7.602, 9.647], [2.901, 0.597, 9.673], [8.635, 5.38, 7.937], [1.447, 2.0, 6.068], [7.04, 9.982, 10.762], [6.214, 2.07, 11.025], [8.832, 8.678, 14.563], [6.713, 4.756, 17.181], [9.921, 2.34, 10.558], [1.71, 0.561, 5.348], [4.245, 3.142, 9.679], [8.917, 8.072, 13.052], [3.375, 7.465, 6.306], [9.518, 6.581, 5.727], [6.218, 0.58, 11.683], [7.717, 8.217, 6.402], [4.446, 5.716, 9.564], [3.365, 7.484, 7.931], [2.111, 4.739, 6.451], [1.298, 5.738, 11.02], [8.258, 4.146, 8.913], [6.875, 0.624, 7.462], [3.033, 4.495, 7.747], [9.944, 7.774, 8.016], [6.553, 0.388, 13.239], [10.4, 2.326, 12.087], [5.924, 9.937, 6.914], [8.842, 2.826, 8.161], [9.586, 9.193, 10.097], [4.935, 7.755, 5.85], [0.576, 4.932, 6.95], [10.242, 9.147, 5.821], [1.086, 5.055, 12.467], [8.394, 10.287, 9.902], [5.78, 2.663, 9.583], [5.98, 1.523, 8.454], [8.245, 7.137, 10.528], [3.229, 8.164, 11.54], [9.218, 3.842, 10.25], [8.492, 5.494, 12.679], [1.67, 0.915, 8.678], [10.326, 1.927, 6.191], [8.086, 10.448, 8.307], [2.084, 4.571, 10.178], [2.271, 6.979, 11.136], [6.705, 6.463, 19.952], [10.187, 3.965, 19.907], [1.442, 4.624, 25.648], [1.433, 0.136, 20.087], [8.447, 6.069, 24.118], [8.527, 1.073, 21.985], [8.493, 6.273, 21.911], [10.055, 7.607, 21.397], [1.439, 3.721, 21.692], [8.167, 9.527, 18.361], [6.69, 2.234, 23.642], [10.189, 2.555, 21.502], [1.436, 2.181, 25.585], [4.549, 8.231, 15.641], [3.191, 3.477, 25.224], [1.403, 6.59, 21.778], [6.692, 3.484, 25.228], [10.063, 6.485, 19.734], [4.945, 9.875, 25.644], [1.487, 5.091, 20.08], [10.189, 7.476, 23.627], [3.35, 7.596, 21.486], [10.437, 9.221, 20.294], [10.139, 1.246, 19.852], [8.58, 10.42, 20.16], [3.208, 2.595, 21.54], [6.695, 10.203, 23.831], [8.448, 9.881, 25.642], [6.711, 2.422, 21.51], [3.195, 4.948, 23.832], [3.317, 6.473, 19.853], [6.684, 7.557, 21.581], [10.192, 10.203, 23.821], [6.882, 1.035, 20.009], [3.19, 2.226, 23.637], [8.44, 3.611, 21.715], [4.945, 0.818, 24.122], [10.195, 8.73, 25.21], [1.443, 0.815, 24.11], [10.184, 2.23, 23.631], [1.368, 1.134, 21.959], [9.638, 1.463, 16.62], [3.231, 4.0, 19.932], [8.443, 2.188, 25.594], [4.945, 6.066, 24.121], [4.986, 3.62, 21.696], [3.197, 8.729, 25.215], [6.705, 7.482, 23.636], [3.199, 7.475, 23.632], [3.197, 10.199, 23.824], [4.939, 4.627, 25.652], [5.129, 8.702, 21.282], [4.926, 1.146, 21.991], [1.445, 7.433, 25.58], [2.645, 9.264, 20.811], [2.988, 9.18, 16.635], [8.4, 5.0, 20.135], [8.455, 7.438, 25.593], [6.694, 4.954, 23.839], [8.219, 8.816, 21.371], [8.443, 0.822, 24.116], [1.444, 6.061, 24.114], [5.009, 5.022, 20.17], [4.938, 2.184, 25.598], [6.718, 3.83, 19.93], [4.95, 7.434, 25.591], [8.444, 4.632, 25.649], [10.194, 4.948, 23.828], [4.967, 6.238, 21.978], [6.7, 8.731, 25.22], [10.191, 3.478, 25.22], [1.446, 9.875, 25.635], [2.814, 4.157, 15.552], [7.656, 1.568, 15.393], [6.7, 3.257, 16.642], [10.175, 6.15, 17.15], [10.239, 9.883, 17.013], [1.802, 10.254, 18.113], [7.938, 3.2, 14.044], [0.998, 2.504, 14.411], [9.896, 4.011, 13.557], [6.549, 4.919, 13.836], [0.95, 0.593, 13.52], [4.75, 4.155, 13.232], [2.772, 3.645, 13.356], [4.637, 9.222, 17.959], [2.312, 9.573, 11.663], [1.801, 7.633, 16.833], [6.48, 8.045, 17.191], [9.648, 10.086, 14.538], [1.003, 2.936, 16.641], [3.394, 5.806, 16.777], [3.02, 1.43, 19.921], [2.011, 10.314, 15.334], [10.222, 4.616, 15.736], [5.556, 8.8, 13.702], [6.497, 5.84, 15.931], [4.802, 10.478, 19.856], [9.441, 7.792, 15.812], [7.315, 8.988, 15.143], [8.111, 5.272, 17.962], [1.431, 5.034, 18.026]]}, "structure_after_r2SCAN": {"cell_angstrom": [10.5, 10.5, 31.0], "elements": "Si O Si O O O O O O Si O O O O Si Si O Si O Si O O O O Si O Si Si O O Si O O Si Si Si O O O Si O Si O O O Si Si Si Si O O O O O O O O O O O Si Si O O Si O O Si O O O O O O O Hf Hf O O Hf O O O Hf O O Hf O Hf O O Hf O Hf O O Hf Hf O O Hf O O Hf O O O O Hf Hf Hf O O O O O Hf O Hf O O O O O O O O Hf Hf O O O Hf Hf Hf O O O O O O Hf Hf O O Pm O Sm Pm O O O Sm Sm Sm O Sm O O O Pm O Pm Pm O O O Sm O Pm O O O O", "tags": "000101000011010100011110011110011111011001010010000110010001110111100011112121111121212121212111112212112121222211122122222112111221221212221222111111111111111111111111111111", "positions_angstrom": [[9.522, 5.212, 6.57], [1.116, 10.161, 7.78], [8.882, 2.516, 6.563], [-0.062, 6.393, 10.135], [2.77, 6.05, 5.737], [8.825, 1.234, 10.522], [8.828, 3.955, 5.786], [6.67, 3.954, 9.136], [2.35, 8.626, 5.855], [1.227, 9.735, 6.191], [5.42, 5.331, 17.71], [6.442, 7.158, 12.579], [7.623, 1.512, 6.296], [4.356, 8.261, 10.258], [9.323, 7.994, 6.51], [3.44, 4.5, 9.282], [2.025, 3.406, 5.475], [4.542, 7.228, 9.02], [2.175, 1.933, 7.526], [3.236, 0.468, 11.187], [4.737, 0.001, 11.596], [0.568, 1.742, 9.498], [2.766, 1.651, 12.13], [5.944, 7.46, 8.202], [6.15, 8.318, 6.822], [3.62, 7.729, 12.829], [7.962, 7.112, 12.037], [9.545, 7.638, 9.615], [2.953, 0.582, 9.6], [8.635, 5.38, 7.937], [1.447, 2.0, 6.068], [7.092, 10.02, 10.791], [6.22, 2.083, 10.998], [8.727, 8.92, 14.368], [6.822, 5.034, 16.84], [9.95, 2.387, 10.491], [1.71, 0.561, 5.348], [4.232, 3.144, 9.655], [8.755, 8.312, 12.866], [3.375, 7.465, 6.306], [9.518, 6.581, 5.727], [6.263, 0.624, 11.688], [7.717, 8.217, 6.402], [4.453, 5.721, 9.577], [3.365, 7.484, 7.931], [2.111, 4.739, 6.451], [1.282, 5.882, 10.876], [8.258, 4.146, 8.913], [6.875, 0.624, 7.462], [3.033, 4.495, 7.747], [9.944, 7.774, 8.016], [6.554, 0.506, 13.253], [10.581, 2.465, 11.944], [5.924, 9.937, 6.914], [8.842, 2.826, 8.161], [9.632, 9.226, 10.082], [4.935, 7.755, 5.85], [0.576, 4.932, 6.95], [10.242, 9.147, 5.821], [1.181, 5.39, 12.391], [8.428, 10.313, 9.904], [5.77, 2.674, 9.568], [5.98, 1.523, 8.454], [8.132, 7.263, 10.398], [3.158, 8.172, 11.396], [9.212, 3.865, 10.24], [8.503, 5.701, 12.563], [1.67, 0.915, 8.678], [10.326, 1.927, 6.191], [8.086, 10.448, 8.307], [2.086, 4.631, 10.166], [2.134, 7.21, 10.664], [6.824, 6.722, 19.521], [10.3, 4.189, 19.559], [1.566, 4.882, 25.244], [1.551, 0.391, 19.7], [8.571, 6.327, 23.714], [8.637, 1.304, 21.588], [8.588, 6.511, 21.532], [10.162, 7.848, 21.02], [1.546, 3.952, 21.341], [8.346, 9.686, 17.997], [6.814, 2.491, 23.238], [10.293, 2.78, 21.113], [1.559, 2.438, 25.182], [4.454, 8.065, 15.615], [3.315, 3.734, 24.821], [1.546, 6.857, 21.381], [6.816, 3.741, 24.825], [10.162, 6.706, 19.388], [5.069, 10.132, 25.241], [1.585, 5.32, 19.759], [10.313, 7.734, 23.224], [3.49, 7.855, 21.05], [10.589, 9.474, 19.994], [10.248, 1.479, 19.468], [8.697, 10.644, 19.757], [3.329, 2.835, 21.149], [6.819, 10.461, 23.428], [8.572, 10.139, 25.239], [6.814, 2.629, 21.108], [3.319, 5.205, 23.429], [3.48, 6.732, 19.426], [6.813, 7.794, 21.172], [10.316, 10.46, 23.417], [6.966, 1.215, 19.612], [3.314, 2.484, 23.233], [8.542, 3.829, 21.345], [5.069, 1.075, 23.719], [10.319, 8.988, 24.807], [1.567, 1.072, 23.706], [10.308, 2.488, 23.227], [1.503, 1.374, 21.568], [9.682, 1.706, 16.351], [3.346, 4.263, 19.607], [8.567, 2.446, 25.19], [5.069, 6.323, 23.718], [5.109, 3.863, 21.341], [3.32, 8.986, 24.811], [6.829, 7.739, 23.232], [3.323, 7.732, 23.228], [3.321, 10.457, 23.42], [5.063, 4.884, 25.249], [5.281, 8.934, 20.772], [5.037, 1.387, 21.593], [1.568, 7.691, 25.177], [2.836, 9.526, 20.328], [3.012, 9.324, 16.456], [8.511, 5.206, 19.777], [8.579, 7.695, 25.189], [6.818, 5.211, 23.435], [8.346, 9.045, 20.971], [8.567, 1.079, 23.712], [1.568, 6.318, 23.71], [5.129, 5.249, 19.806], [5.062, 2.441, 25.195], [6.818, 4.045, 19.575], [5.074, 7.692, 25.187], [8.568, 4.889, 25.246], [10.318, 5.205, 23.425], [5.096, 6.5, 21.58], [6.824, 8.989, 24.817], [10.314, 3.735, 24.817], [1.57, 10.132, 25.232], [2.904, 4.345, 15.356], [7.729, 1.68, 15.115], [6.754, 3.646, 16.038], [10.276, 6.451, 16.894], [10.296, 10.143, 16.642], [1.799, 10.545, 17.726], [8.046, 3.127, 13.626], [1.127, 2.575, 14.286], [9.971, 4.178, 13.37], [6.61, 4.887, 13.742], [0.948, 0.676, 13.272], [4.876, 4.162, 12.87], [2.842, 3.812, 13.131], [4.821, 9.766, 17.494], [2.358, 9.636, 11.609], [1.818, 7.801, 16.773], [6.53, 8.277, 17.005], [9.456, 10.383, 14.333], [1.045, 3.201, 16.4], [3.432, 6.009, 16.594], [3.147, 1.682, 19.511], [2.061, 10.235, 15.024], [10.269, 4.782, 15.537], [5.371, 8.799, 13.585], [6.723, 6.257, 15.745], [4.882, 10.745, 19.508], [9.532, 8.117, 15.531], [7.235, 9.139, 15.031], [8.214, 5.364, 17.685], [1.547, 5.189, 17.752]]}, "notes_on_the_results": {"known_limit": "Where our DFT code holds a lanthanide's 4f shell in the core, it uses pslibrary's PAW files with an added f projector. That projector was set by agreement with VASP, so a repeat in VASP isn't wholly independent. "}, "run_times": ["melt and quench of 2 cells with the learned potential PET-MAD, 64 runs (174 atoms): 3,325 to 5,804 s each on 4 vCPUs (AMD EPYC, Intel Xeon).", "r²SCAN relaxation in our DFT code, 128 runs (174 atoms): 193 to 1,130 s each on 16 vCPUs (AMD EPYC, Intel Xeon).", "HSE06 single point in our DFT code, 4 runs (174 atoms): 570 to 1,102 s each on 16 vCPUs (AMD EPYC, Intel Xeon)."]}